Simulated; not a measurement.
{"formula": "SrMn2As2", "space_group": "I4/mmm", "property": "surface energy and band edges", "of": {"face": "(1 0 3)", "termination": "Mn, with As at 0.46 Å beneath it as cut"}, "method": {"name": "r²SCAN on a slab, with HSE06 for the band edges that are marked so", "program": "dft", "known_error": "Magnets with a gap are untested, and on ten faces of other crystals ionisation energies were on average 0.8 eV too low in r²SCAN and 0.4 eV off in HSE06, and up to 1.7 and 1.1 too low."}, "notes": ["The slab was started in the crystal's magnetic order, and no other was tried at the face.", "The moments are sizes, for each element's outermost atoms, however deep those lie. Each is within a sphere whose radius is about 0.4 of its atom's shortest bond, so a change in that bond at the face changes the value by that alone.", "The slab's atoms weren't shaken in DFT, so any distortion that orders the orbitals at the face may have been missed. In our tests with a U on six faces whose ions have a choice of orbitals, shaking lowered two surface energies, by 12 and 23%.", "The slab is bare and stoichiometric. A learned potential (PET-OMat) chose its cut and starting positions, from which r²SCAN relaxed it, with its middle held. A reconstruction may have been missed.", "The remaining notes are on the crystal's structure and ground state.", "r²SCAN can choose the wrong magnetic order, or give one to a crystal that really has none."], "caution": "The crystal's structure or ground state is in some doubt; see the notes after the results.", "values": {"surface_energy_J_per_m2": 0.64, "ionisation_energy_eV": 3.71, "electron_affinity_eV": 3.18, "ionisation_energy_hse06_eV": 4.03, "electron_affinity_hse06_eV": 2.99, "gap_at_face_eV": 0.52, "tensile_surface_stress_averaged_over_directions_N_per_m": 1.0, "outer_atoms_move_out_from_slab_middle_A": {"Mn": -0.1}, "moment_within_spheres_of_topmost_atoms_μB": {"Mn": 4.07}, "their_moment_within_spheres_in_the_crystal_μB": {"Mn": 3.88}}, "structure": {"cell": {"a": 4.085, "c": 13.083}, "sites": [["Sr", "2a", 0, 0, 0], ["Mn", "4d", 0, 0.5, 0.25], ["As", "4e", 0, 0, 0.3651]], "relaxed_in": "r²SCAN", "starting_structure": "a calculated one from the Open Quantum Materials Database", "slab": {"atoms": 30, "thickness_A": 17.9, "surface_cell": {"a": 4.08, "b": 9.19, "gamma": 102.8}}}, "ground_state": {"method": "r²SCAN", "program": "dft", "energy_above_hull_meV_per_atom": 0, "magnetic_order": "antiferromagnetic"}, "notes_on_the_results": {"notes": ["The cut breaks 10.9 Sr–As (3.38 Å) and 5.5 Mn–As (2.54 Å) bonds per nm², besides 5.5 Mn–Mn (2.89 Å) contacts, for the two new faces together.", "The remaining notes are on the crystal's structure and ground state.", "Without a U, the gap in r²SCAN of a compound with moments on an open d shell can be several times too narrow."]}, "run_times": {"this_property": ["The learned potential PET-OMat, first guess at the structure, which DFT may not use (5 atoms): 8 s on 4 vCPUs (Intel Xeon).", "The learned potential PET-OMat, screening and relaxations of candidate slabs, 3 runs (at most 96 atoms): from 26 s (1 face) to 93 s (12 faces) on 16 vCPUs, summing to 2.5 min.", "r²SCAN relaxation in a fixed cell, 7 runs (spin-polarised, cell with vacuum): from 26 s (20 atoms, 16 k-points, 5 steps) to 5.2 min (40 atoms, 12 k-points, 15 steps) on 16 vCPUs (AMD EPYC), summing to 10 min.", "r²SCAN single point, 6 runs (spin-polarised): from 22 s (5 atoms, 336 k-points) to 58 s (20 atoms, 25 k-points, cell with vacuum) on 4 vCPUs, summing to 3.9 min.", "r²SCAN single point, 8 runs (spin-polarised): from 17 s (20 atoms, 16 k-points, cell with vacuum) to 63 s (30 atoms, 28 k-points, cell with vacuum) on 16 vCPUs (AMD EPYC), summing to 5.6 min.", "r²SCAN single point with band energies, 3 runs (30 atoms, spin-polarised, cell with vacuum): from 85 s (25 k-points, bands at 28 k-points) to 2.0 min (28 k-points, bands at 32 k-points) on 16 vCPUs (AMD EPYC), summing to 5.3 min.", "r²SCAN single point with band energies, 2 runs (5 atoms, bands at 1 k-point, spin-polarised): 8 s (75 k-points) and 10 s (147 k-points) on 4 vCPUs (AMD EPYC).", "HSE06 single point with band energies (5 atoms, 75 k-points, bands at 6 k-points, spin-polarised): 24 s on 16 vCPUs (AMD EPYC).", "HSE06 single point, 3 runs (20 atoms, spin-polarised, cell with vacuum): from 97 s (8 k-points) to 2.8 min (16 k-points) on 16 vCPUs (AMD EPYC), summing to 6.2 min.", "Together these used 8.4 vCPU-hours.", "These runs were for 4 cuts of its faces together."]}}